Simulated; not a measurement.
{"formula": "Rb2NaCdCl5", "space_group": "Cmc2_1", "property": "effective masses", "method": {"name": "r²SCAN+rVV10 without spin–orbit coupling or phonons, as the bare bands' conductivity masses, averaged over each edge's carriers at 300 K", "program": "The DFT code and BoltzTraP2 26.3.1", "known_error": "We have no test on bands as narrow as its holes', whose masses depend strongly on the functional, and whose real carriers often hop as small polarons, while in our tests the electrons' masses of 12 semiconductors were 8% off HSE06's."}, "notes": ["A carrier's mass is the harmonic mean over directions.", "The distance to the next band is the least at one k-point, among the states within 0.1 eV of the edge.", "Values are capped at 50 mₑ. A heavier mass is only rough, and the interpolation's noise can make it far too light.", "Coordinates of k are in the reciprocal axes of the conventional cell.", "The remaining notes are on the crystal's structure and ground state.", "The gap of a halide in r²SCAN+rVV10 is typically 25 to 35% too narrow, by our tests."], "caution": "The crystal's structure or ground state is in some doubt; see the notes after the results.", "structure": {"cell": {"a": 4.147, "b": 17.713, "c": 13.768}, "sites": [["Rb", "4a", 0, 0.1004, 0], ["Rb", "4a", 0, 0.1418, 0.3826], ["Na", "4a", 0, 0.4699, 0.2233], ["Cd", "4a", 0, 0.2121, 0.6639], ["Cl", "4a", 0, 0.0693, 0.6203], ["Cl", "4a", 0, 0.2761, 0.0368], ["Cl", "4a", 0, 0.3125, 0.2889], ["Cl", "4a", 0, 0.357, 0.6865], ["Cl", "4a", 0, 0.4918, 0.9025]], "relaxed_in": "r²SCAN+rVV10", "starting_structure": "a calculated one from the Alexandria database"}, "values": {"electron_mass_mₑ": 0.52, "electron_masses_by_direction_mₑ": {"along a": 0.43, "along b": 0.55, "along c": 0.62}, "electron_density_of_states_mass_mₑ": 0.52, "effective_density_of_conduction_states_at_300_K_per_cm3": 9.3e+18, "conduction_bottom_at": "Γ", "distance_to_the_next_conduction_band_eV": 0.38, "hole_mass_mₑ": 8.0, "hole_masses_by_direction_mₑ": {"along a": 2.7, "along c": "over 50", "along b": "over 50"}, "hole_density_of_states_mass_mₑ": 12, "effective_density_of_valence_states_at_300_K_per_cm3": 1e+21, "valence_top_at": "zone-boundary point k = (0, 1, 0)", "distance_to_the_next_valence_band_eV": 0.0}, "ground_state": {"method": "r²SCAN+rVV10", "program": "dft", "energy_above_hull_meV_per_atom": 52, "magnetic_order": "none"}, "notes_on_the_results": {"notes": ["The valence band comes within 0.02 eV of its top at Γ too.", "Holes, whose edge lies at the zone-boundary point k = (0, 1, 0): 2.72 mₑ along a, 250 along c and 670 along b, with a harmonic mean of 8.04. Their band comes within 0.02 eV of that edge at Γ, where the gap counts as direct. Their density-of-states mass, with all bands and valleys, is 11.9 mₑ. At the edge's own wavevector, the next band lies 0.01 eV lower. Among the states within 0.1 eV of the edge, that vertical distance falls to zero.", "The remaining notes are on the crystal's structure and ground state.", "The crystal's relaxation moved far from the starting structure."]}, "run_times": {"this_property": ["r²SCAN+rVV10 single point with band energies, 6 runs (18 atoms, 20 k-points): from 24 s (bands at 28 k-points) to 1.9 min (bands at 320 k-points) on 16 vCPUs (Intel Xeon), summing to 5.6 min.", "BoltzTraP2, band interpolation and Boltzmann transport (18 atoms, 12 bands, 232 irreducible k-points): 13 s on 4 vCPUs (AMD EPYC).", "Together these used 91 vCPU-minutes."]}}